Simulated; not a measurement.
{"formula": "Y3Pd7Au2", "space_group": "R-3m", "property": "electric field gradients and quadrupole couplings", "method": {"name": "r²SCAN", "program": "our DFT code", "known_error": "These runs use's own PAW data, which differ from the ground state's."}, "notes": ["The gradients are for atoms at rest. Vzz is the tensor's principal value of largest size. A coupling is the size of eQVzz/h, for the isotope's tabulated quadrupole moment Q (Stone, IAEA, INDC(NDS)-0833, 2021). A site's number counts its element's sites in the structure's order.", "Spin–orbit coupling is left out, which can move the gradients at and beside Au. In our tests it moved some heavy elements' by next to nothing, and Bi's in Bi₂Se₃ by over half."], "caution": "Some of these results are doubtful; see the notes after them.", "structure": {"cell": {"a": 5.39, "c": 26.64}, "sites": [["Y", "3a", 0, 0, 0], ["Y", "6c", 0, 0, 0.1387], ["Pd", "3b", 0, 0, 0.5], ["Pd", "18h", 0.1647, 0.8353, 0.2471], ["Au", "6c", 0, 0, 0.3337]], "relaxed_in": "r²SCAN", "starting_structure": "a guess, made by putting other elements into a known structure and scaling its cell"}, "values": {"sites": {"Y1": {"Vzz_1e21_V_per_m2": 7.46, "asymmetry": 0.0}, "Y2": {"Vzz_1e21_V_per_m2": 1.38, "asymmetry": 0.0}, "Pd1": {"Vzz_1e21_V_per_m2": -8.48, "asymmetry": 0.0, "isotope": "105Pd", "quadrupole_coupling_size_MHz": 135, "highest_NQR_line_MHz": 40.6}, "Pd2": {"Vzz_1e21_V_per_m2": -9.76, "asymmetry": 0.58, "isotope": "105Pd", "quadrupole_coupling_size_MHz": 156, "highest_NQR_line_MHz": 44.1}, "Au": {"Vzz_1e21_V_per_m2": -23.8, "asymmetry": 0.0, "Vzz_axis": "along c", "isotope": "197Au", "quadrupole_coupling_size_MHz": 314, "highest_NQR_line_MHz": 157}}}, "ground_state": {"method": "r²SCAN", "program": "our DFT code", "energy_above_hull_meV_per_atom": 164, "magnetic_order": "none"}, "notes_on_the_results": {"notes": ["By Löwdin's projections in our DFT code, Au's d orbitals hold 9.67 electrons, and dxy + dx²−y² − (dxz + dyz)/2 − dz² is +0.01, with z along the axis of Vzz. These counts move charge from anions to cations, so they compare only between sites with like neighbours, and to about 0.03 electron. A positive imbalance makes Vzz more positive, but uneven p orbitals, which aren't counted, often outweigh it.", "The gradient at Pd1 and Pd2 is what is left of large parts that cancel. In our repeats of gradients over 0.3 × 10²¹ V/m² that passed our other checks, our DFT code's and VASP's sizes differed by over a quarter at 3 of 36 sites of Pd.", "The gradient at Au is less sure than the known error says. Those of linear gold(I) were 11 to 38% too small, and those of square-planar gold(III) up to 1.9 mm/s off, most of all where the measured one is near zero.", "At Y1, Y2, Pd1 and Pd2, a coarser mesh of k-points may change the gradient by up to a quarter, or by 0.04 × 10²¹ V/m² where it is small."]}, "run_times": {"this_property": ["Our DFT code, r²SCAN single point with electric field gradients (12 atoms, 864 k-points): 72 s on 4 vCPUs (Intel Xeon).", "Our DFT code, r²SCAN single point with electric field gradients on a coarser k-mesh as a check (12 atoms, 500 k-points): 61 s on 4 vCPUs (Intel Xeon).", "Our DFT code, r²SCAN single point (12 atoms, 500 k-points): 56 s on 4 vCPUs (Intel Xeon).", "Together these used 13 vCPU-minutes."]}}